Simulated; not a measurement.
{"formula": "La2Pd4Au2Ge", "space_group": "I4/mmm", "property": "plasma frequency and Fermi velocity", "method": {"name": "r²SCAN", "program": "The DFT code and BoltzTraP2 26.3.1", "known_error": "In our tests on 28 metals, its plasma frequencies missed the measured ones by 13% in the median and were mostly too high, most of all in the magnets Fe and FeSn, at 1.7 and 2.6 times the measured."}, "notes": ["BoltzTraP2 interpolated the bands from 288 irreducible k-points. The sums over the Fermi surface are at 300 K, without spin–orbit coupling. The plasma frequency is Drude's, unscreened. All electrons are taken to have one mean free path λ, which isn't calculated. Correlations that make electrons heavier are left out."], "values": {"plasma_frequency_eV": 4.36, "rms_fermi_velocity_1e5_m_per_s": 6.14, "resistivity_times_mean_free_path_1e-16_ohm_m2": 17.0, "lowest_plasma_frequency_eV": 3.75, "highest_plasma_frequency_eV": 5.38, "resistivity_times_mean_free_path_along_best_axis_1e-16_ohm_m2": 12.6, "resistivity_times_mean_free_path_along_worst_axis_1e-16_ohm_m2": 20.7}, "structure": {"cell": {"a": 6.298, "c": 9.225}, "sites": [["La", "4d", 0, 0.5, 0.25], ["Pd", "8h", 0.2749, 0.2749, 0], ["Au", "4e", 0, 0, 0.2846], ["Ge", "2a", 0, 0, 0]], "relaxed_in": "r²SCAN", "starting_structure": "a calculated one from the Alexandria database"}, "ground_state": {"method": "r²SCAN", "program": "dft", "energy_above_hull_meV_per_atom": 108, "magnetic_order": "none"}, "notes_on_the_results": {"notes": ["The plasma frequency is 3.75 eV in the ab plane and 5.38 along c, with a root mean square of 4.36. On their own k-mesh, these sums have 0.39 states per eV and atom at the Fermi level.", "The resistivity times λ is 20.7 × 10⁻¹⁶ Ω m² in the ab plane and 12.6 along c, with a harmonic mean of 17.0."]}, "run_times": {"this_property": ["r²SCAN single point with band energies, 2 runs (9 atoms, 245 k-points): 26 s (bands at 50 k-points) and 38 s (bands at 114 k-points) on 4 vCPUs (Intel Xeon).", "r²SCAN single point with band energies, 3 runs (9 atoms, 245 k-points): from 14 s to 31 s (both of those: bands at 320 k-points) on 16 vCPUs, summing to 65 s.", "BoltzTraP2, band interpolation and Boltzmann transport, 3 runs (9 atoms): from 6 s (4 bands, 50 irreducible k-points) to 8 s (5 bands, 288 irreducible k-points) on 4 vCPUs (Intel Xeon), summing to 20 s.", "Together these used 23 vCPU-minutes."]}}